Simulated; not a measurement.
{"formula": "Ca4Al6O13", "space_group": "I-43m", "property": "refractive index and optical absorption", "method": {"name": "r²SCAN by independent particles, moved to HSE06's gap, without excitons, local fields, phonons or spin–orbit coupling", "program": "dft", "known_error": "In our tests on 54 crystals with direct gaps over 1.2 eV, it missed the refractive index measured below the gap by 3% on average, while Abbe numbers were about a quarter too high, and absorption near the edge was often only half the measured."}, "notes": ["The remaining notes are on the crystal's structure and ground state.", "The gap in r²SCAN is typically 20 to 30% too narrow, by our tests."], "caution": "The crystal's structure or ground state is in some doubt; see the notes after the results.", "structure": {"cell": {"a": 8.794}, "sites": [["Ca", "8c", 0.1538, 0.1538, 0.1538], ["Al", "12d", 0.25, 0.5, 0], ["O", "2a", 0, 0, 0], ["O", "24g", 0.1396, 0.1396, 0.41]], "relaxed_in": "r²SCAN", "starting_structure": "a calculated one from the Materials Project"}, "values": {"refractive_index_at_long_wavelengths": 1.59, "electronic_permittivity": 2.52, "refractive_index_at_589_nm": 1.6, "abbe_number": 52, "onset_of_direct_absorption_at_1_per_μm_eV": 5.92, "onset_above_band_gap_eV": 0.36, "onset_of_direct_absorption_at_10_per_μm_eV": 6.68, "direct_absorption_at_589_nm_per_μm": 0, "efficiency_of_an_ideal_solar_cell_0.5_μm_thick_by_direct_absorption_percent": 0.0}, "ground_state": {"method": "r²SCAN", "program": "dft", "energy_above_hull_meV_per_atom": 38, "magnetic_order": "none"}, "notes_on_the_results": {"notes": ["Every transition is moved up by 1.05 eV, which makes the least direct gap 5.58 eV, as in HSE06. That is also its band gap, to within 0.02 eV.", "The transition across r²SCAN's least direct gap, at Γ, is weak: its Kane energy 2|p|²/m is 0.42 eV, as a mean over polarisations. That is summed over the 3 transitions within about 0.03 eV of the lowest. The first transition at that point whose mean Kane energy is 1 eV or more lies 0.77 eV higher.", "Direct absorption that is under 1 per μm, but can still matter in a thick piece, begins at the least direct gap of 5.58 eV.", "Up to 13 eV, the mean ε₂, smoothed, has peaks of 3.2 at 8.2 eV, 3.7 at 10.5 eV and 2.7 at 11.4 eV.", "The onsets share the error of HSE06's gap. In our tests on crystals other than halides to which it gave 4 to 6 eV, HSE06 missed 14 measured band gaps by 0.4 eV on average, nearly always too narrow, and 28 edges of absorption by as much, either way.", "The remaining notes are on the crystal's structure and ground state.", "Learned potentials relaxed some other structures of this formula and put them higher, and DFT didn't calculate them, so one may still be lower."]}, "run_times": {"this_property": ["HSE06 single point with band energies (23 atoms, 3×3×3 k-mesh, bands at 1 k-point): 33 s on 16 vCPUs (AMD EPYC).", "r²SCAN single point with independent-particle optics, 2 runs (23 atoms, 4×4×4 k-mesh): 10 s (1 k-point for the optics, 65 empty bands) and 1.7 min (92 empty bands) on 4 vCPUs (AMD EPYC).", "Together these used 16 vCPU-minutes."]}}